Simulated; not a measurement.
{"formula": "NaSb", "space_group": "P2_1/c", "property": "Mössbauer parameters", "of": {"nucleus": "121Sb"}, "method": {"name": "r²SCAN+rVV10", "program": "our DFT code", "known_error": "In our tests its isomer shifts missed 16 measured ones by 0.5 mm/s on average, and its quadrupole couplings missed 83 measured ones of various elements, three of them Sb's, by 10% in the median."}, "notes": ["The parameters are for atoms at rest. Velocities are for the γ ray of 37.13 keV. The coupling is eQVzz, for the ground level's tabulated quadrupole moment Q of −543 mb (Stone, IAEA, INDC(NDS)-0833, 2021). A site's number counts its element's sites in the structure's order.", "The isomer shift is against InSb, from the density at the nucleus by a straight line that is fitted to the measured shifts of 16 sites. In our tests that line put InSb itself at +0.47 mm/s, and not at zero. How well it ranks similar crystals hasn't been tested.", "Spin–orbit coupling is left out, which can move the gradients at and beside Sb. In our tests it moved some heavy elements' by next to nothing, and Bi's in Bi₂Se₃ by over half.", "The remaining notes are on the crystal's structure and ground state.", "Without spin–orbit coupling, a narrow gap in r²SCAN+rVV10 of a compound of Sb, Te, Hg or Tl can be too wide as well as too narrow."], "caution": "The crystal's structure or ground state is in some doubt; see the notes after the results.", "values": {"sites": {"Sb1": {"isomer_shift_mm_per_s": -0.64, "quadrupole_coupling_mm_per_s": 17.98, "Vzz_1e21_V_per_m2": -41.0, "asymmetry": 0.5, "Vzz_axis": "at 88° to its shortest bond (to Sb)"}, "Sb2": {"isomer_shift_mm_per_s": -0.41, "quadrupole_coupling_mm_per_s": 17.83, "Vzz_1e21_V_per_m2": -40.7, "asymmetry": 0.53, "Vzz_axis": "at 87° to its shortest bond (to Sb)"}}, "mean_isomer_shift_mm_per_s": -0.53}, "structure": {"cell": {"a": 6.731, "b": 6.299, "c": 12.37, "beta": 117.12}, "sites": [["Na", "4e", 0.23, 0.0999, 0.3263], ["Na", "4e", 0.233, 0.6625, 0.5404], ["Sb", "4e", 0.2911, 0.1617, 0.6036], ["Sb", "4e", 0.3049, 0.598, 0.2966]], "relaxed_in": "r²SCAN+rVV10", "starting_structure": "a measured one from the Crystallography Open Database"}, "ground_state": {"method": "r²SCAN+rVV10", "program": "our DFT code", "energy_above_hull_meV_per_atom": 0, "magnetic_order": "none"}, "notes_on_the_results": {"notes": ["By Löwdin's projections, Sb1's valence shell holds 1.73 s and 3.81 p electrons, of which the p orbital along the axis of Vzz holds 1.67 electrons, and the two across it 1.07 each on average; Sb2's valence shell holds 1.72 s and 3.87 p electrons, of which the p orbital along the axis of Vzz holds 1.68 electrons, and the two across it 1.10 each on average. These counts move charge from anions to cations, so they compare only between sites with like neighbours, and to about 0.03 electron. In our tests such counts followed large changes of a gradient, but not always those of about 10%. In a few test crystals an s electron was worth about −19 mm/s of shift, and a p electron +1.", "The remaining notes are on the crystal's structure and ground state.", "Only estimates put some other structures of this formula higher, so one may still be lower. They rest partly on a stored DFT result in ABINIT's r²SCAN, shifted by a fit to the scale of our DFT code's r²SCAN+rVV10, and partly on a structure that a learned potential relaxed, and DFT didn't."]}, "run_times": {"this_property": ["Our DFT code, r²SCAN+rVV10 single point with electric field gradients (16 atoms, 90 k-points): 13 s on 16 vCPUs (AMD EPYC).", "Our DFT code, r²SCAN+rVV10 single point (16 atoms, 90 k-points): 22 s on 16 vCPUs (AMD EPYC).", "Together these used 9.3 vCPU-minutes."]}}